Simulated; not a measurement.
{"formula": "Ti4TaIn3", "space_group": "I4/mmm", "property": "relaxed structure and formation energy", "method": {"name": "r²SCAN", "program": "dft", "known_error": "On alloys and other crystals with few anions or none in our tests, it missed measured formation enthalpies by 0.05 eV per atom and volumes by 1.5% on average. Its competing phases and elements may have used any of our builds. Put on one zero, their energies agreed within 0.13 meV per atom in nine of ten, but about one magnetic run in fifty ended in another state."}, "notes": ["A learned potential took the relaxation's first steps, and DFT finished it. No distortion of lower symmetry was looked for, except any that an order of spins or orbitals brings, so the crystal may be unstable against one.", "The values with spin–orbit coupling rest on a further run, with no atom moved. All the others leave it out.", "The hull is built from a list of measured and predicted phases of these elements, in the same method. Most of those were relaxed by a learned potential and then loosely by DFT, which in a few left the potential's cell as it was.", "In our tests the cohesive energies of 22 transition metals missed by 0.4 eV per atom on average, and a compound carries its elements' errors in proportion.", "The states at the Fermi level are averaged over about 0.1 eV.", "A label such as In1 counts that element's sites, in the structure's order.", "The formation energy is relative to ω-Ti (lower in r²SCAN than its usual form), bcc Ta and tetragonal In.", "Our list of phases has no other structure of this formula, so none was compared."], "structure": {"cell": {"a": 4.613, "c": 13.836}, "sites": [["Ti", "8g", 0, 0.5, 0.1196], ["Ta", "2a", 0, 0, 0], ["In", "2b", 0, 0, 0.5], ["In", "4e", 0, 0, 0.2435]], "relaxed_in": "r²SCAN", "before_relaxation": {"source": "a calculated one from the Alexandria database", "space_group": "I4/mmm", "cell": {"a": 4.608, "c": 14.031}, "sites": [["Ti", "8g", 0, 0.5, 0.1191], ["Ta", "2a", 0, 0, 0], ["In", "2b", 0, 0, 0.5], ["In", "4e", 0, 0, 0.2442]]}}, "values": {"formation_energy_eV_per_atom": -0.204, "energy_above_hull_meV_per_atom": 17, "cohesive_energy_eV_per_atom": 4.44, "band_gap_eV": 0.0, "states_at_fermi_level_per_eV_per_atom": 0.42, "unenhanced_sommerfeld_coefficient_mJ_per_K2_per_mol_of_atoms": 0.99, "density_g_per_cm3": 8.08, "volume_Å3_per_atom": 18.4, "magnetic_order": "none", "formation_energy_with_spin_orbit_eV_per_atom": -0.207, "band_gap_with_spin_orbit_eV": 0.0, "states_at_fermi_level_with_spin_orbit_per_eV_per_atom": 0.43, "dimensions_of_bonding": 3, "is_polar": false, "nearest_neighbours_Å": {"Ti–In": 2.84, "Ti–Ta": 2.84}, "neighbours": {"Ti": "2 Ta at 2.84 Å, 6 In (2 at 2.84, 2 at 2.87 and 2 at 2.98 Å) and 5 Ti (4 at 3.26 and 1 at 3.31 Å)", "Ta": "8 Ti at 2.84 Å and 6 In (4 at 3.26 and 2 at 3.37 Å)", "In1": "8 Ti at 2.84 Å and 4 Ta at 3.26 Å", "In2": "8 Ti (4 at 2.87 and 4 at 2.98 Å), 4 In at 3.27 Å and 1 Ta at 3.37 Å"}, "lowest_mixture_of_other_formulas": [{"formula": "TiIn", "space_group": "P4/mmm", "share_of_atoms": 0.5, "formation_energy_eV_per_atom": -0.263, "structure_is_from": "the Materials Project"}, {"formula": "Ti2TaIn", "space_group": "P4/mmm", "share_of_atoms": 0.5, "formation_energy_eV_per_atom": -0.18, "structure_is_from": "OQMD"}], "energy_above_that_mixture_meV_per_atom": 17}, "notes_on_the_results": {"notes": ["No lower state came from starting with parallel spins."]}, "run_times": {"relaxation_and_ground_state": ["The learned potential PET-MAD, first guess at the structure, which DFT may not use (8 atoms): 13 s on 4 vCPUs (AMD EPYC).", "r²SCAN single point, 5 runs (8 atoms): from 9 s (75 k-points, spin-polarised) to 20 s (800 k-points) on 4 vCPUs (AMD EPYC), summing to 70 s.", "r²SCAN relaxation (8 atoms, 243 k-points, 7 steps): 17 s on 4 vCPUs (AMD EPYC).", "r²SCAN single point with band energies (8 atoms, 288 k-points, bands at 153 k-points): 16 s on 4 vCPUs (AMD EPYC).", "r²SCAN single point with density of states (8 atoms, 147 k-points, 1,176-point k-mesh for the density of states): 16 s on 4 vCPUs (AMD EPYC).", "r²SCAN+SOC single point with density of states (8 atoms, 147 k-points, 1,176-point k-mesh for the density of states): 17 s on 16 vCPUs (AMD EPYC).", "Together these used 13 vCPU-minutes."]}}